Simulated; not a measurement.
{"material": "amorphous SiO₂/largely crystalline HfO₂ with an oxide layer of Eu, at 3.6×10¹⁴ cations/cm²", "family": "thinner and thicker dipole layers between amorphous silica and largely crystalline hafnia", "design": {"dopant": "Eu", "codopant": null, "share": 50, "cations": 4}, "added_cations_1e14_per_cm2": {"Eu": 3.63}, "method": "Learned potentials made this structure. NEP89 quenched the two films, and PET-MAD relaxed them, and then, with every mass set to 25 u, melted the middle of the stack at 5000 K, held it at 3200 K for 4.5 ps, cooled it to 1400 K in 9 ps and then to 100 K, and relaxed it. r²SCAN in VASP at 420 eV (PAW, Γ point, dipole correction) then relaxed it for up to 12 steps, towards 0.12 eV/Å. Atoms tagged 0 stayed where the potentials put them, and those tagged 2 moved as one body. A threshold shift is the vacuum step of a blank, which is the same stack with a layer of HfO₂, less this stack's. The learned potential is poor for open 4f shells, so it melted Y in place of Eu, and only the DFT relaxation tells the two apart. There Eu is trivalent, with its 4f electrons held in the core, so their levels are left out of the gap. Our DFT code has no PAW file of Eu, Gd or Yb with 4f in the core, so VASP calculated these cells. The undoped ones are our DFT code's. The blank's layer has as many cations as this one. What HSE06 adds to the blank is taken from a blank with eight. No cell was tested for whether bonds still join the silica to the hafnia.", "check_against_measurements": "At this dose the method failed its check. With La, Al and Y, mean shifts from the blank were 0.165 V off, where predicting no shift gives 0.166, though the three came out in the measured order. From the stack with no layer, which wasn't the check's zero, they were 0.05 V off. The measured values were interpolated or scaled from other doses, and the other elements and quantities are unchecked at this one. No measured shift was compared for Eu.", "limits": "There is no silicon channel, gate metal or fixed charge, and the layer was put at the interface by hand. The potentials have no explicit long-range electrostatics. PET-MAD's energies favour large dipoles more than r²SCAN's do, so it probably exaggerates differences between layers. The slab's free faces can set its gap. The melt's height is fixed by an assumed volume for each oxide, which the added thickness mostly repeats.", "note": "This is one small glass. Its step scatters from glass to glass by 0.6 to 1.2 V, depending on the layer, so only the mean of many is a prediction. A state's shares are of its weight inside VASP's PAW spheres, and another division would give other shares.", "zero_of_the_shifts": "The blank only adds HfO₂ to HfO₂, which should shift nothing, yet its vacuum step lies 0.21 ± 0.05 V from that of the stack with no layer, for an unknown cause. So the zero of these shifts is unsure by about that much, and those from the blank were mostly more negative than the measured ones.", "threshold_shift_of_all_cells_V": {"mean": -0.26, "standard_error": 0.078, "cells": 127, "mean_from_the_stack_with_no_layer": -0.049}, "r2SCAN": {"vacuum_step_hafnia_less_silica_eV": -2.119, "slab_gap_eV": 3.888, "highest_filled_state_shares": {"O": 0.97, "Si": 0.01, "Hf": 0.0, "Eu": 0.02}, "lowest_empty_state_shares": {"O": 0.15, "Si": 0.0, "Hf": 0.85, "Eu": 0.0}, "threshold_shift_V": 1.161, "largest_force_left_eV_per_angstrom": 0.178, "dopants": {"Eu": {"effective_coordination_number": 5.69, "oxygen_bond_angstrom": 2.352, "share_of_its_oxygens_on_Si": 0.47, "share_of_its_oxygens_on_Hf": 0.63}}, "Si_O_Si_bridges": 42, "oxygens_on_one_Si": 12, "O_O_bonds": 0}, "structure_from_the_learned_potentials": {"cell_angstrom": [10.5, 10.5, 28.0], "elements": "O O O Si O O Si Si O O O O O O Si O O Si Si O O O Si O O Si Si Si Si O O O Si Si O O O O O O O O O Si O Si O O O O O O Si Si Si O Si O Si O Si O O Si O Si Si O O O O O O O Hf O O O Hf O O O Hf O O O O Hf Hf Hf O Hf Hf Hf O Hf Hf O Hf O Hf Hf O O O Hf Hf O O O O O Hf O O O Hf O O O Hf Hf O Hf O Hf Hf O O O O O O O O O Hf O O O O O O O Eu Eu Eu O O O Eu O O O", "tags": "0010101110110011100001100000111101010111100011001100110001111111000011002121222112111212221121211121112122122111121222122221211111122211222212121111111111", "positions_angstrom": [[1.993, 1.491, 8.93], [4.124, 2.274, 7.534], [2.31, 8.857, 12.286], [9.264, 4.665, 6.009], [8.493, 0.257, 10.824], [5.684, 2.677, 5.502], [6.1, 10.3, 8.962], [4.273, 4.248, 12.762], [0.12, 1.623, 10.855], [8.797, 4.752, 7.564], [7.59, 8.614, 12.043], [1.357, 5.742, 9.736], [2.145, 7.383, 7.994], [10.11, 0.345, 8.686], [7.03, 5.238, 10.709], [10.18, 9.315, 12.242], [3.162, 3.656, 9.814], [0.971, 0.713, 7.923], [4.201, 2.12, 5.928], [4.209, 0.537, 5.566], [8.827, 8.846, 6.019], [5.564, 5.179, 13.126], [9.391, 1.266, 9.896], [0.707, 1.694, 6.64], [6.186, 9.282, 5.998], [2.077, 8.446, 6.761], [9.853, 7.606, 6.329], [4.667, 9.713, 6.386], [6.64, 5.545, 14.33], [4.924, 8.337, 12.297], [8.725, 2.757, 9.561], [6.98, 5.035, 9.086], [0.854, 7.152, 8.958], [0.609, 2.457, 12.105], [7.365, 2.613, 7.633], [6.351, 3.772, 10.984], [4.688, 10.034, 7.975], [4.544, 2.658, 12.121], [0.603, 6.903, 12.664], [0.737, 8.157, 10.215], [4.079, 10.379, 13.617], [10.065, 7.369, 7.955], [2.804, 2.816, 5.355], [7.881, 3.848, 8.55], [5.881, 1.195, 9.926], [5.968, 2.229, 11.282], [1.689, 9.894, 7.366], [1.978, 3.761, 7.632], [9.966, 2.826, 13.186], [6.202, 6.606, 10.921], [3.549, 8.567, 6.086], [7.71, 10.076, 8.022], [3.675, 8.884, 13.166], [2.218, 4.705, 10.649], [2.926, 2.761, 8.501], [8.186, 3.61, 5.336], [1.425, 3.113, 6.246], [6.055, 9.054, 9.972], [8.653, 9.852, 12.2], [4.763, 10.114, 17.062], [6.193, 8.163, 11.32], [8.483, 10.365, 13.768], [6.928, 1.682, 12.416], [0.849, 8.262, 11.852], [9.304, 6.249, 5.592], [7.235, 2.443, 6.01], [7.643, 9.903, 6.412], [7.726, 0.898, 5.72], [1.036, 3.975, 11.556], [3.323, 5.161, 11.773], [0.268, 4.088, 5.676], [0.856, 7.983, 5.777], [8.196, 4.789, 22.611], [9.284, 8.289, 19.048], [1.652, 3.036, 22.235], [1.152, 3.858, 17.907], [8.194, 1.29, 22.607], [0.18, 10.038, 20.85], [9.567, 8.287, 21.137], [4.213, 1.319, 19.041], [1.892, 1.686, 12.63], [0.178, 3.039, 20.848], [1.818, 7.117, 15.538], [9.567, 10.273, 16.689], [1.142, 6.509, 17.468], [2.903, 10.044, 20.652], [3.713, 6.429, 16.757], [1.652, 10.037, 22.238], [1.653, 6.536, 22.231], [6.903, 6.537, 22.239], [3.738, 4.822, 18.964], [3.296, 1.679, 13.914], [4.318, 8.289, 21.134], [8.518, 10.092, 18.399], [2.947, 8.289, 22.604], [8.31, 2.888, 18.414], [5.512, 1.543, 17.134], [7.422, 8.704, 17.191], [6.899, 3.037, 22.236], [8.019, 4.735, 14.077], [2.608, 2.769, 18.499], [10.31, 4.889, 16.808], [0.504, 1.288, 22.664], [5.893, 4.884, 15.591], [2.947, 4.787, 22.602], [9.566, 1.287, 21.136], [1.055, 10.3, 16.371], [5.755, 8.291, 22.664], [5.428, 3.036, 20.846], [3.518, 3.711, 14.081], [9.492, 1.319, 19.047], [6.812, 7.158, 14.732], [3.342, 10.027, 18.5], [2.905, 6.539, 20.648], [2.243, 8.875, 17.196], [5.431, 6.539, 20.849], [4.314, 1.287, 21.136], [0.505, 4.79, 22.661], [3.952, 2.982, 17.019], [8.154, 10.038, 20.653], [6.902, 10.038, 22.236], [9.564, 4.788, 21.136], [8.197, 8.287, 22.609], [5.111, 4.755, 17.307], [0.506, 8.285, 22.662], [2.779, 6.6, 18.542], [8.111, 6.745, 18.379], [9.102, 3.251, 16.629], [6.195, 6.41, 17.921], [9.029, 6.52, 16.649], [6.183, 1.706, 15.372], [8.153, 6.538, 20.653], [0.181, 6.537, 20.842], [5.754, 4.787, 22.661], [6.396, 3.415, 18.029], [4.024, 8.171, 19.02], [4.318, 4.787, 21.132], [5.752, 1.287, 22.662], [2.9, 3.033, 20.649], [2.945, 1.289, 22.612], [2.034, 1.066, 15.311], [8.15, 3.041, 20.652], [9.075, 4.874, 18.819], [5.433, 10.038, 20.843], [5.369, 7.996, 16.35], [7.97, 2.138, 14.169], [8.732, 8.536, 15.327], [1.82, 0.872, 18.061], [7.162, 1.038, 18.14], [0.516, 8.584, 15.251], [9.892, 5.128, 12.882], [8.494, 5.366, 11.313], [3.473, 7.96, 14.547], [0.707, 5.49, 15.09]]}, "structure_after_r2SCAN": {"cell_angstrom": [10.5, 10.5, 28.0], "elements": "O O O Si O O Si Si O O O O O O Si O O Si Si O O O Si O O Si Si Si Si O O O Si Si O O O O O O O O O Si O Si O O O O O O Si Si Si O Si O Si O Si O O Si O Si Si O O O O O O O Hf O O O Hf O O O Hf O O O O Hf Hf Hf O Hf Hf Hf O Hf Hf O Hf O Hf Hf O O O Hf Hf O O O O O Hf O O O Hf O O O Hf Hf O Hf O Hf Hf O O O O O O O O O Hf O O O O O O O Eu Eu Eu O O O Eu O O O", "tags": "0010101110110011100001100000111101010111100011001100110001111111000011002121222112111212221121211121112122122111121222122221211111122211222212121111111111", "positions_angstrom": [[1.993, 1.491, 8.93], [4.124, 2.274, 7.534], [2.025, 9.088, 12.237], [9.264, 4.665, 6.009], [8.35, 0.179, 10.708], [5.684, 2.677, 5.502], [6.094, 10.291, 8.922], [4.128, 4.16, 12.689], [0.025, 1.41, 10.952], [8.797, 4.752, 7.564], [7.256, 8.622, 12.092], [1.285, 5.722, 9.72], [2.145, 7.383, 7.994], [10.11, 0.345, 8.686], [6.771, 5.234, 10.584], [9.823, 9.039, 12.211], [3.152, 3.661, 9.804], [0.971, 0.713, 7.923], [4.201, 2.12, 5.928], [4.209, 0.537, 5.566], [8.827, 8.846, 6.019], [5.48, 5.035, 12.926], [9.34, 1.219, 9.888], [0.707, 1.694, 6.64], [6.186, 9.282, 5.998], [2.077, 8.446, 6.761], [9.853, 7.606, 6.329], [4.667, 9.713, 6.386], [6.482, 5.419, 14.162], [4.574, 8.321, 12.032], [8.727, 2.748, 9.579], [6.943, 5.064, 8.974], [0.854, 7.152, 8.958], [0.573, 2.358, 12.104], [7.365, 2.613, 7.633], [6.038, 3.773, 10.699], [4.688, 10.034, 7.975], [4.444, 2.587, 12.089], [0.705, 6.91, 12.802], [0.658, 8.092, 10.251], [3.977, 10.299, 13.575], [10.065, 7.369, 7.955], [2.804, 2.816, 5.355], [7.881, 3.848, 8.55], [5.8, 1.163, 9.869], [5.829, 2.244, 11.158], [1.689, 9.894, 7.366], [1.978, 3.761, 7.632], [9.888, 2.763, 13.15], [5.933, 6.589, 10.796], [3.549, 8.567, 6.086], [7.71, 10.076, 8.022], [3.438, 8.906, 13.014], [2.12, 4.645, 10.6], [2.926, 2.761, 8.501], [8.186, 3.61, 5.336], [1.425, 3.113, 6.246], [6.037, 9.022, 9.888], [8.4, 9.814, 12.095], [4.336, 9.937, 16.849], [5.946, 8.133, 11.218], [8.258, 10.419, 13.623], [6.912, 1.846, 12.24], [0.693, 8.258, 11.869], [9.304, 6.249, 5.592], [7.235, 2.443, 6.01], [7.643, 9.903, 6.412], [7.726, 0.898, 5.72], [0.895, 3.851, 11.385], [3.147, 5.109, 11.777], [0.268, 4.088, 5.676], [0.856, 7.983, 5.777], [7.583, 4.576, 22.237], [8.748, 8.08, 18.715], [1.039, 2.823, 21.861], [0.75, 3.896, 17.661], [7.581, 1.076, 22.232], [-0.433, 9.824, 20.475], [8.954, 8.073, 20.762], [3.667, 1.144, 18.686], [1.937, 1.776, 12.628], [-0.435, 2.825, 20.474], [1.38, 6.988, 15.028], [9.166, 10.093, 16.414], [0.642, 6.467, 17.041], [2.29, 9.831, 20.278], [3.202, 6.136, 16.379], [1.04, 9.824, 21.863], [1.04, 6.322, 21.856], [6.29, 6.323, 21.864], [3.291, 4.576, 18.616], [3.327, 1.647, 13.995], [3.706, 8.076, 20.759], [8.055, 9.893, 18.04], [2.334, 8.076, 22.229], [7.78, 2.717, 18.075], [4.997, 1.368, 16.884], [6.947, 8.517, 16.918], [6.286, 2.823, 21.861], [7.915, 4.689, 13.976], [2.086, 2.596, 18.141], [9.848, 4.796, 16.496], [-0.109, 1.075, 22.289], [5.777, 4.668, 15.394], [2.334, 4.573, 22.227], [8.953, 1.074, 20.762], [0.65, 10.174, 15.965], [5.142, 8.077, 22.289], [4.816, 2.823, 20.471], [3.414, 3.724, 14.06], [8.933, 1.148, 18.722], [6.466, 7.027, 14.486], [2.802, 9.825, 18.141], [2.292, 6.325, 20.273], [1.857, 8.791, 16.708], [4.818, 6.325, 20.475], [3.701, 1.073, 20.761], [-0.107, 4.576, 22.287], [3.419, 2.786, 16.661], [7.541, 9.824, 20.278], [6.289, 9.824, 21.861], [8.952, 4.574, 20.762], [7.584, 8.074, 22.235], [4.607, 4.542, 16.882], [-0.107, 8.071, 22.288], [2.232, 6.285, 18.144], [7.555, 6.56, 18.043], [8.678, 3.076, 16.334], [5.647, 6.198, 17.608], [8.539, 6.339, 16.366], [5.394, 1.678, 15.024], [7.54, 6.324, 20.279], [-0.432, 6.323, 20.467], [5.142, 4.574, 22.286], [5.852, 3.191, 17.725], [3.378, 7.93, 18.648], [3.705, 4.574, 20.757], [5.14, 1.073, 22.288], [2.287, 2.819, 20.274], [2.332, 1.075, 22.237], [1.823, 0.903, 15.087], [7.538, 2.827, 20.277], [8.535, 4.682, 18.502], [4.82, 9.825, 20.468], [4.853, 7.832, 16.057], [7.742, 2.156, 14.153], [8.297, 8.416, 14.979], [1.296, 0.714, 17.719], [6.782, 0.872, 17.551], [0.085, 8.462, 14.907], [9.768, 5.035, 12.69], [8.199, 5.366, 11.271], [3.157, 7.859, 14.282], [0.301, 5.265, 14.82]]}, "run_times": ["melt and quench of 2 cells with the learned potential PET-MAD, 64 runs (154 atoms): 1,886 to 5,614 s each on 4 vCPUs (AMD EPYC, Intel Xeon).", "r²SCAN relaxation in VASP, 127 runs (154 atoms): 874 to 3,984 s each on 16 vCPUs (AMD EPYC, Intel Xeon).", "HSE06 single point in VASP, 4 runs (154 atoms): 1,485 to 1,872 s each on 16 vCPUs (AMD EPYC, Intel Xeon)."]}